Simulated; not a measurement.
{"what": "The passage of one Cu atom through monolayer h-BN with no defect.", "series": ["Metals through monolayer h-BN with no defect (the metal changes)", "Cu through monolayer h-BN with no defect, under biaxial tension (the strain changes)", "Cu through openings in monolayer h-BN (the opening changes)", "Cu through sheets with no defect (the sheet changes)"], "method": "Plane-wave PAW DFT in our DFT code, with a smooth cutoff about 510 eV, Gaussian smearing of 0.01 eV, a dipole correction and a search for lower electronic states at each minimum and top. Structures, and every value that names no other method, are from r²SCAN+rVV10 on Γ alone, at its own lattice constant. The values of HSE06+rVV10, rev-vdW-DF2, RPBE are single points at those structures, and not their own minima or saddles. HSE06's rVV10 has our DFT code's own fitted damping. RPBE has no dispersion. The periodic cell is neutral, with one guest, and the sheet free-standing, with no substrate, metal film or field. Energies are static, with no zero-point or thermal terms, and with collinear spin and no spin–orbit coupling.", "search": "The learned potential PET-MAD-S 1.6 proposed the structures: it dropped the atom on up to ten spots of each face (or of one, where they're alike) and put it at 16 random places in the sheet, all within 2.3 Å of the cell's middle, and relaxed 10 ways through, of which 2 had their minima relaxed in DFT. The minima and tops given here were then relaxed in r²SCAN+rVV10, with every atom free and the cell fixed, the tops by a climbing elastic band. The atom was also dropped on any of the usual sites that those lacked in r²SCAN+rVV10 itself. The path is the lowest over all those hops, which may be joined through copies by symmetry. Hops that looked far lower than the highest weren't climbed. No path was tried on which the atom stays behind in place of one of the sheet's, so a lower route may exist.", "lab_check": "The barriers are unchecked, as we found no measured one for a metal's passage through a known opening. Against related measurements, mostly on supported sheets or bulk crystals, r²SCAN+rVV10 missed two of our marks. Taking a top under the free atom's energy plus 0.3 eV as passable, it gave 4 of 5 reported outcomes (3 of them inferred with DFT's help), but not the only one that was blocked, Au at bilayer silica. For K on graphene it gave a binding 46% (0.46 eV) stronger, and a height just over 7% lower, than those on graphite, against marks of 25% and 7%. It met our marks on 6 bond lengths in graphene's holes (1.2% off on average; 4 are EXAFS fits of N-doped carbon powders) and on adatoms' sites and magnetism (5 of 6 right, but not Co's site).", "known_errors": "The search can miss a lower path or minimum. A second one, with other random starts and twice the effort, moved 5 of 58 random cases' barriers by over 0.1 eV: one down by 0.4 eV (53%), and four up by 8 to 14%. Another learned potential led DFT to a barrier over 0.1 eV lower in 2 of 27 (by 4 to 5%), and to such a deeper minimum in 1 of 28 (by 7% of its binding). Cells about twice as large moved 10 barriers by 0.05 eV on average (1.5% of their mean, but 45% of the smallest), and their binding energies by up to 7%, though the cases that depend most on the k-mesh weren't among them. In 4 cases VASP, on the same structures, differed by up to 0.02 eV in the barrier (at most 8%) and up to 0.13 eV in the binding energy (29% of that one).", "definitions": "A minimum counts if the guest has pulled none of the sheet's atoms from its place, or else only where no other was found. A landing is the lowest such one that an atom dropped from that side relaxed into, which can lie within the sheet, or at which the proposed paths stopped at over 0.5 Å from the middle on that side, if the way from there has the same top. A barrier is the path's top over that landing, so it leaves out the energy to get away again afterwards. The binding energy is the free atom's and the empty sheet's, less that of the deepest minimum that counts, which needn't lie on the path. A height is over the sheet's middle plane, as that lies about the atom. The solid metal is fcc Cu.", "empty_sheet": {"cell": "B36N36", "unstrained_lattice_constant_A": 2.499, "faces_are_alike": true, "widest_straight_channel_radius_to_the_nuclei_A": 1.44, "buckling_A": 0.01, "cell_moment_muB": {"r²SCAN+rVV10": 0.0, "HSE06+rVV10": 0.0, "rev-vdW-DF2": 0.0, "RPBE": 0.0}, "highest_filled_and_lowest_empty_level_from_the_upper_vacuum_eV": {"r²SCAN+rVV10": [-6.04, -0.84], "HSE06+rVV10": [-6.58, -1.03]}}, "free_atom_moment_muB": {"r²SCAN+rVV10": 1.0, "HSE06+rVV10": 1.0, "rev-vdW-DF2": 1.0, "RPBE": 1.0}, "energies": {"barrier_from_above_eV": {"r²SCAN+rVV10": 6.47, "HSE06+rVV10": 6.96, "rev-vdW-DF2": 6.51, "RPBE": 6.3}, "binding_energy_eV": {"r²SCAN+rVV10": 0.58, "HSE06+rVV10": 0.26, "rev-vdW-DF2": 0.35, "RPBE": -0.12}, "top_over_the_free_atom_eV": {"r²SCAN+rVV10": 5.89, "HSE06+rVV10": 6.7, "rev-vdW-DF2": 6.16, "RPBE": 6.42}, "deepest_minimum_over_the_solid_metal_eV": {"r²SCAN+rVV10": 3.56}, "top_over_the_solid_metal_eV": {"r²SCAN+rVV10": 10.02}}, "agreement": {"barrier_from_above": "The 4 functionals span 0.66 eV (10% of r²SCAN+rVV10's value), and agree on the sign.", "binding_energy": "The 4 functionals span 0.70 eV (121% of r²SCAN+rVV10's value), and differ in sign.", "top_over_the_free_atom": "The 4 functionals span 0.81 eV (14% of r²SCAN+rVV10's value), and agree on the sign."}, "rates": {"about": "log₁₀ of the passages a second of an atom at the upper landing, by Arrhenius's law with an assumed, and not calculated, attempt frequency of 10¹³ per second. It leaves out getting away on the far side, and the atom's leaving by easier ways.", "at_100_C": {"r²SCAN+rVV10": -74.4, "HSE06+rVV10": -81.0, "rev-vdW-DF2": -74.9, "RPBE": -72.1, "spread_in_decades": 8.9}, "at_400_C": {"r²SCAN+rVV10": -35.4, "HSE06+rVV10": -39.1, "rev-vdW-DF2": -35.7, "RPBE": -34.2, "spread_in_decades": 4.9}}, "landing_from_above": {"height_A": 2.12, "nearest_neighbours_A": {"N": [2.09]}, "guest_hirshfeld_moment_muB": 0.82, "guest_bader_charge_e": 0.01, "largest_move_of_a_sheet_atom_A": 0.08, "cell_moment_muB": {"r²SCAN+rVV10": 1.0, "HSE06+rVV10": 1.0, "rev-vdW-DF2": 1.0, "RPBE": 1.0}, "highest_filled_and_lowest_empty_level_from_the_upper_vacuum_eV": {"r²SCAN+rVV10": [-4.22, -2.65], "HSE06+rVV10": [-4.19, -2.34]}}, "top_of_the_path": {"height_A": 1.01, "nearest_neighbours_A": {"N": [1.9, 1.9, 2.21], "B": [1.9, 2.16, 2.23]}, "guest_hirshfeld_moment_muB": 0.09, "guest_bader_charge_e": 0.59, "sheet_bonds_opened": ["B–N from 1.44 to 2.49 Å", "B–N from 1.44 to 2.90 Å"], "largest_move_of_a_sheet_atom_A": 1.81, "cell_moment_muB": {"r²SCAN+rVV10": 1.0, "HSE06+rVV10": 1.0, "rev-vdW-DF2": 1.0, "RPBE": 1.0}, "highest_filled_and_lowest_empty_level_from_the_upper_vacuum_eV": {"r²SCAN+rVV10": [-4.33, -2.01], "HSE06+rVV10": [-4.85, -1.73]}, "energy_of_bending_the_sheet_alone_eV": 9.88}, "path": {"about": "From above to below, in r²SCAN+rVV10. Energies count from the landing from above, and the images' include the smearing's entropy.", "steps": [{"minimum_eV": 0.0, "height_A": 2.12, "nearest_neighbours_A": {"N": [2.09]}}, {"hop": "climbed", "top_eV": 6.47, "images_height_A": [2.12, 2.14, 2.12, 1.66, 1.01, -0.08, -1.45, -2.05, -2.12], "images_eV": [0.0, 0.07, 0.29, 3.7, 6.47, 6.41, 4.74, 0.25, 0.0], "images_cell_moment_muB": [1.0, 1.0, 1.0, 1.0, 1.0, 1.0, 1.0, 1.0, 1.0]}, {"minimum_eV": 0.0, "height_A": -2.12, "nearest_neighbours_A": {"N": [2.09]}}], "higher_paths_tops_eV": [7.21]}, "structures": {"about": "Cartesian positions in Å, from r²SCAN+rVV10, of the guest and of 24 of the sheet's atoms about its way.", "cell": [[14.996, 0.0, 0.0], [-7.498, 12.987, 0.0], [0.0, 0.0, 14.0]], "empty": ["B 0.00 1.44 0.00", "N 1.25 0.72 0.00", "B -1.25 3.61 0.00", "N 0.00 2.89 0.00", "B 2.50 -2.89 0.00", "B 1.25 -0.72 0.00", "N 2.50 -1.44 0.00", "B 2.50 1.44 0.00", "N 3.75 0.72 0.00", "B 1.25 3.61 0.00", "N 2.50 2.89 0.00", "B 3.75 -0.72 0.00", "N -3.75 0.72 0.00", "B -2.50 -2.89 0.00", "N -1.25 -3.61 0.00", "B -3.75 -0.72 0.00", "N -2.50 -1.44 0.00", "B -2.50 1.44 0.00", "N -1.25 0.72 0.00", "N -2.50 2.89 0.00", "B 0.00 -2.89 0.00", "N 1.25 -3.61 0.00", "B -1.25 -0.72 0.00", "N 0.00 -1.44 0.00"], "landing_from_above": ["Cu -1.25 0.72 2.17", "B 0.02 1.45 0.05", "N 1.25 0.72 0.01", "B -1.25 3.61 0.01", "N 0.00 2.89 0.01", "B 2.50 -2.89 0.00", "B 1.25 -0.72 0.01", "N 2.50 -1.44 0.00", "B 2.50 1.44 0.00", "N 3.75 0.72 -0.01", "B 1.25 3.61 0.00", "N 2.50 2.89 0.00", "B 3.75 -0.72 -0.01", "N -3.75 0.72 0.01", "B -2.50 -2.89 0.01", "N -1.25 -3.61 0.01", "B -3.75 -0.72 0.01", "N -2.50 -1.45 0.01", "B -2.52 1.45 0.05", "N -1.25 0.72 0.08", "N -2.50 2.89 0.01", "B 0.00 -2.89 0.01", "N 1.25 -3.61 0.00", "B -1.25 -0.74 0.05", "N 0.00 -1.45 0.01"], "top_of_the_path": ["Cu -0.06 -0.07 1.25", "B 0.01 1.53 -0.30", "N 1.17 0.85 0.14", "B -1.26 3.65 -0.47", "N -0.01 2.96 -0.46", "B 2.56 -2.99 0.51", "B 1.38 -1.29 1.38", "N 2.63 -1.57 0.86", "B 2.44 1.47 0.16", "N 3.70 0.72 0.34", "B 1.25 3.64 -0.29", "N 2.49 2.91 -0.10", "B 3.76 -0.72 0.47", "N -3.77 0.74 -0.28", "B -2.47 -2.86 0.12", "N -1.24 -3.59 0.41", "B -3.76 -0.70 -0.17", "N -2.51 -1.43 -0.15", "B -2.54 1.49 -0.37", "N -1.27 0.77 -0.39", "N -2.52 2.92 -0.42", "B 0.03 -3.02 0.87", "N 1.29 -3.68 0.49", "B -1.32 -0.68 -0.39", "N 0.21 -1.88 1.75"]}, "run_times": ["relaxation with r²SCAN+rVV10 in our DFT code (2 atoms): 4 s on 8 vCPUs (AMD EPYC).", "starting structures, relaxed by the learned potential PET-MAD-S 1.6 (72 atoms): 69 s on 4 vCPUs (AMD EPYC).", "r²SCAN+rVV10 relaxations in our DFT code, with searches for lower electronic states, 8 runs (72 to 73 atoms): 25 to 87 s each on 16 vCPUs (AMD EPYC).", "a search for resting places and paths, by the learned potential PET-MAD-S 1.6 (73 atoms): 484 s on 8 vCPUs (Intel Xeon).", "r²SCAN+rVV10 climbing elastic band in our DFT code, with a search for lower electronic states at its top, 2 runs (73 atoms): 436 to 521 s each on 16 vCPUs (AMD EPYC).", "single points in our DFT code, with searches for lower electronic states, by r²SCAN+rVV10, rev-vdW-DF2, RPBE, 4 runs (1 to 73 atoms): 37 to 87 s each on 16 vCPUs (AMD EPYC).", "HSE06+rVV10 single point in our DFT code, started from r²SCAN+rVV10's, with searches for lower electronic states, 4 runs (1 to 73 atoms): 18 to 25 s each on one H200.", "single points in our DFT code, with searches for lower electronic states, by r²SCAN+rVV10 (72 atoms): 36 s on 16 vCPUs (AMD EPYC).", "r²SCAN+rVV10 relaxation of the solid metal in our DFT code (1 atoms): 9 s on 8 vCPUs (AMD EPYC)."]}